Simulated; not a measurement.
{"formula": "Sn(SO3)2", "space_group": "P2_1/c", "property": "point defect", "of": {"defect": "O vacancy", "site": ["O", "4e", 0.2746, 0.1619, 0.2107]}, "method": {"name": "DD-RSH-CAM supercell at one k-point, with the atoms held where r²SCAN left them after a search in PBEsol, and corrected for its size", "program": "VASP 6.6.1, with our DFT code for the band gap and the permittivities, and pydefect 0.10.1 for the correction", "known_error": "Seven anion vacancies' levels were 0.2 eV from measured ones on average."}, "notes": ["Charges from +2 to −2 were calculated, in a supercell of 72 atoms whose images lie 10.0 Å apart. There, at one mean-value k-point, away from Γ, VASP relaxed twelve defect structures with PBEsol, and then, with r²SCAN, the best at each charge that the defect held. A relaxation stops, often at its first step in the second functional, once it is predicted to gain under 4 meV more in the first or 8 meV in the second, and that gain is counted. One that runs out of steps may have up to 50 meV left. The size correction (after Kumagai and Oba) uses a static permittivity of 5.1 to 9.1 by axis. Of three sites it is on the one that is lowest at a charge of +2, by 0.04 and 0.29 eV in PBEsol. Its other charges were started only there, and on another site its levels may differ.", "The remaining notes are on the crystal's structure and ground state.", "The gap in r²SCAN is typically 20 to 30% too narrow, by our tests."], "caution": "Some of these results are doubtful; see the notes after them.", "values": {"host_band_gap_eV": 6.46, "stable_charges": [2, 1, 0, -1, -2], "transition_levels": [{"charges": "+2/+1", "above_valence_band_eV": 1.93, "below_conduction_band_eV": 4.53}, {"charges": "+1/0", "above_valence_band_eV": 3.28, "below_conduction_band_eV": 3.18}, {"charges": "0/-1", "above_valence_band_eV": 4.37, "below_conduction_band_eV": 2.09}, {"charges": "-1/-2", "above_valence_band_eV": 4.87, "below_conduction_band_eV": 1.59}]}, "structure": {"cell": {"a": 4.734, "b": 8.421, "c": 7.083, "beta": 114}, "sites": [["Sn", "2a", 0, 0, 0], ["S", "4e", 0.3432, 0.1589, 0.7092], ["O", "4e", 0.0859, 0.0769, 0.7522], ["O", "4e", 0.2746, 0.1619, 0.2107], ["O", "4e", 0.3693, 0.6511, 0.581]], "relaxed_in": "r²SCAN", "starting_structure": "a guess, made by putting other elements into another crystal's structure, and relaxing or resizing it with learned potentials"}, "ground_state": {"method": "r²SCAN", "program": "our DFT code", "energy_above_hull_meV_per_atom": 53, "magnetic_order": "none"}, "notes_on_the_results": {"notes": ["VASP then ran DD-RSH-CAM on five of the defect's structures and on the perfect cell, with the atoms held. Those are the states that were stable in r²SCAN or might become so, and the hybrid hasn't tested any other charge. The valence-band top is the perfect cell's highest level, moved by r²SCAN's step from its k-point to the true top, and the gap of 6.5 eV is DD-RSH-CAM's by our DFT code. These values leave out spin–orbit coupling, which hardly changes the ground state's gap. DD-RSH-CAM's share of exact exchange falls from 100% at short range to 33% at long range, which is the inverse of the crystal's electronic permittivity, and is half way between at 0.4 Å.", "As the Fermi level rises through the gap, the defect's charge goes from +2 to +1, then 0, then −1, then −2. (+2/+1) lies 1.93 eV above the valence-band top and 4.53 eV below the conduction-band bottom. (+1/0) lies 3.28 eV above the valence-band top and 3.18 eV below the conduction-band bottom. (0/−1) lies 4.37 eV above the valence-band top and 2.09 eV below the conduction-band bottom. (−1/−2) lies 4.87 eV above the valence-band top and 1.59 eV below the conduction-band bottom.", "Counting from the valence-band top, the study from r²SCAN's energies, in HSE06's gap of 4.4 eV, has (+2/+1) at 0.94 eV; (+1/0) at 1.79 eV; (0/−1) at 3.11 eV; (−1/−2) at 3.60 eV. That puts (+2/+1) 3.44 eV, (+1/0) 2.59 eV, (0/−1) 1.26 eV and (−1/−2) 0.78 eV below HSE06's conduction-band bottom.", "At a charge of +2, its nearest S (at first 1.54 Å away) moves about 0.9 Å outwards. At a charge of +1, with one unpaired electron and 76% of the atoms' spin on one S and one O, its nearest S (at first 1.54 Å away) moves about 0.1 Å inwards. At a charge of 0, its nearest S (at first 1.54 Å away) moves about 0.15 Å inwards. At a charge of −1, with one unpaired electron and 45% of the atoms' spin on one S, its nearest S (at first 1.54 Å away) moves about 0.25 Å outwards. At a charge of −2, its nearest S (at first 1.54 Å away) moves about 0.4 Å outwards.", "At a charge of −2, DD-RSH-CAM leaves a force of 1.9 eV/Å, net of any in the perfect cell, on an atom, so that state might gain up to some tenths of an eV by relaxing.", "In the study in r²SCAN, the last hole at a charge of +2 is bound hardly more deeply, if at all, than one that traps itself in the perfect crystal, which gains 1.05 eV with its self-interaction avoided. So it may belong or pass to the host, and that charge may not be stable. In the study in r²SCAN, the last electron at a charge of −2 is bound hardly more deeply, if at all, than one that traps itself in the perfect crystal, which gains 0.78 eV with its self-interaction avoided. So it may belong or pass to the host, and that charge may not be stable. In our tests on nine oxides of Zn, Cd or main-group metals, DD-RSH-CAM's gap was always wider than the measured one, by 0.7 eV on average. So this gap may be too wide, and levels may lie nearer one edge or both than is given."]}, "run_times": {"this_property": ["Our DFT code, r²SCAN DFPT permittivity and Born charges with their ground state (18 atoms, 40 k-points, further k-points of its own for the field's response): 18 s on 16 vCPUs (AMD EPYC).", "Our DFT code, RPA@r²SCAN dielectric matrix at one q-point with its ground state (18 atoms, 3 k-points, 1,076 empty bands, 150 eV screening cutoff): 17 s on 16 vCPUs (Intel Xeon).", "Our DFT code, DD-RSH-CAM single point (18 atoms, 24 k-points): 39 s on 16 vCPUs (Intel Xeon).", "Our DFT code, DD-RSH-CAM's screened stand-in single point with band energies (18 atoms, 24 k-points, bands at 2 k-points): 72 s on 16 vCPUs (Intel Xeon).", "Our DFT code, r²SCAN single point (18 atoms, 40 k-points): 17 s on 4 vCPUs (Intel Xeon).", "Our DFT code, HSE06 single point with band energies (18 atoms, 24 k-points, bands at 2 k-points): 40 s on 16 vCPUs (AMD EPYC).", "Our DFT code, r²SCAN single point with band energies (18 atoms, 72 k-points, bands at 4 k-points): 32 s on 4 vCPUs (Intel Xeon).", "Our DFT code, r²SCAN DFPT Γ-point phonons, permittivity and Born charges with their ground state (18 atoms, 40 k-points, further k-points of its own for the field's response): 29 s on 16 vCPUs (AMD EPYC).", "pydefect, finite-size charge corrections, 18 runs: 1 to 4 s each on 4 vCPUs (AMD EPYC), summing to 45 s.", "Its runs, timed or not, include those on the perfect crystal, and the semilocal search for the defect's structures."]}}